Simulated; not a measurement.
{"formula": "La4Sb3S", "space_group": "P2/c", "property": "orbital make-up of the electronic states", "method": {"name": "r²SCAN+rVV10, with Löwdin's projections of the states", "program": "our DFT code", "known_error": "In our tests on 61 crystals, our DFT code and VASP agreed within 0.05 eV on a centre and 1 point on a share nine times in ten, but another choice of orbitals often changes a share by 10 to 60% of itself, and typically moves a centre by 0.1 eV, or by 0.3 for an early metal's d and 0.7 for a metal's p."}, "notes": ["Our DFT code projects the states on free atoms' orbitals, made orthogonal by Löwdin's method, and our own script averages over energy, so counts and shares are approximate.", "A shell's centre is the mean energy of the middle 80% of its filled states, over all its element's atoms, and its marks are the means around their 10% and 90% points. Its count includes its share of the bonds, so a formally empty shell has one too.", "Energies are from the Fermi level, and states are counted down to −12 eV, or −17 for La 5d, Sb 5s, Sb 5p and S 3p. A shell may have gaps between its marks, so its centre is a mean and needn't be a level. Weight in a distant band can pull a mark far out, and the centre too.", "Densities of states are of both spins, and are converged to about 5%, except beside narrow peaks and in dips. Those at the Fermi level are averaged over about 0.1 eV, so beside a steep edge they take in its tail.", "The rest of the states lies in shells that aren't named, such as most elements' outer s, or in no orbital, as between the atoms. Most metals' empty p shells aren't projected on, so their neighbours' counts and shares take in part of that weight.", "The d shell of La is wide enough to take in part of the neighbours' states, so its weight in the filled states and at the Fermi level can be too high.", "The f shell of La is empty in the free atom, so its count is mixed in from other states, and its weight in the filled states and at the Fermi level depends much on the projection.", "These states are calculated without spin–orbit coupling, which would split Sb 5p."], "structure": {"cell": {"a": 7.802, "b": 9.027, "c": 7.811, "beta": 109.43}, "sites": [["La", "4g", 0.2542, 0.131, 0.0064], ["La", "4g", 0.2607, 0.381, 0.4985], ["Sb", "2e", 0, 0.1265, 0.25], ["Sb", "2e", 0, 0.6236, 0.25], ["Sb", "2f", 0.5, 0.8731, 0.25], ["S", "2f", 0.5, 0.3782, 0.25]], "relaxed_in": "r²SCAN+rVV10", "starting_structure": "a calculated one from the Alexandria database"}, "values": {"filled_shells": {"La 5d": {"electrons_per_atom": 2.0, "centre_eV": null, "lower_mark_eV": null, "upper_mark_eV": -0.9}, "La 4f": {"electrons_per_atom": 0.2, "centre_eV": -1.92, "lower_mark_eV": -4.7, "upper_mark_eV": -0.5}, "Sb 5s": {"electrons_per_atom": 1.5, "centre_eV": -9.06, "lower_mark_eV": -9.4, "upper_mark_eV": -8.7}, "Sb 5p": {"electrons_per_atom": 3.7, "centre_eV": -2.26, "lower_mark_eV": -3.2, "upper_mark_eV": -1.4}, "S 3p": {"electrons_per_atom": 4.7, "centre_eV": -4.23, "lower_mark_eV": -4.5, "upper_mark_eV": -3.4}}, "states_at_the_fermi_level_per_eV_per_atom": 0.3, "mean_states_per_eV_per_atom_in_ranges_from_the_fermi_level": {"−1.5 to 0 eV": 0.24, "−0.3 to 0 eV": 0.24, "0 to 0.3 eV": 0.39, "0 to 1.5 eV": 0.83}, "shares_at_the_fermi_level_percent": {"La 5d": 73, "La 4f": 11, "Sb 5p": 10, "S 3p": 1, "the rest": 4}, "states_at_the_fermi_level_per_eV_per_atom_of_its_element": {"La 5d": 0.43, "La 4f": 0.068, "Sb 5s": 0.002, "Sb 5p": 0.082, "S 3p": 0.035}}, "ground_state": {"method": "r²SCAN+rVV10", "program": "our DFT code", "energy_above_hull_meV_per_atom": 29, "magnetic_order": "none"}, "notes_on_the_results": {"notes": ["Part of La 5d lies far down, among the s bands, which pull its lower mark down to −7.6 eV, and can pull its centre too, which comes out at −2.79 eV, so neither is given as a value.", "Within 1.5 eV of the Fermi level the density of states, per eV and atom and averaged over about 0.1 eV, is highest (2.46) at the upper end of that range. Within 1.5 eV of the Fermi level it is lowest (0.032) at −0.80 eV."]}, "run_times": {"this_property": ["Our DFT code, r²SCAN+rVV10 single point with density of states (16 atoms, 100 k-points, 648-point k-mesh for the density of states): 86 s on 16 vCPUs (AMD EPYC)."]}}